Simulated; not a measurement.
{"formula": "Sb2Te3", "space_group": "R-3m", "property": "a dopant's or impurity's charge states, levels and formation energy", "of": {"defect": "interstitial Ru"}, "series": ["Guests between the atoms in Sb2Te3 (R-3m)", "Ru between the atoms in different crystals"], "results": {"r²SCAN+rVV10": {"method": {"name": "r²SCAN+rVV10 supercell at one k-point, searched from several starting structures in PBEsol, with more supplied afterwards, corrected for its size, and set against HSE06's band edges, with the energies of the states that are stable or nearly so from a larger supercell of 95 atoms at four k-points", "program": "VASP 6.6.1 for the supercells and the alignment of the band edges, and our DFT code for the host's permittivities, gap in HSE06 and competing phases, with our own scripts for the search, the relaxations and the size correction", "known_error": "As it's run here, against 10 measured levels of interstitials (all in Si or Ge), this method was 0.08 eV off on average, or 7% of the gap (18% at worst), where guessing mid-gap is 27% off. Any that it didn't find in the gap (2) count as at its edge. That passed our mark. As it's run here, against 33 measured levels of 4d and 5d metals on a site (21 in Si or Ge), this method was 0.18 eV off on average, or 14% of the gap (35% at worst), and mostly too high, where guessing mid-gap is 26% off. Any that it didn't find in the gap (5) count as at its edge. That passed our mark. For impurities of all sorts it missed our pass mark in Ge, since it lacked over a fifth of the levels and it often mistook the change from one guest to another: 29 levels were 24% of the gap off on average, and mostly too high. The tests of the method as it's run here weren't blind: the calculation, and our rules for which values count, were refined after results on those cases had been seen, though nothing was fitted to them. Formation energies were checked only for 8 interstitial 3d metals in Si, and were 0.43 eV (16%) from measured ones on average, and mostly too low.", "formation_energies": "They are VASP's, all lowered by 0.01 eV, which is our DFT code's difference from it on single points at a charge of −2, each with its own elements. That is because VASP's PAW files here are lighter."}, "values": {"host_band_gap_in_HSE06_eV": 0.43, "stable_charges": [1, -2], "further_charges_may_be_stable": true, "transition_levels": [{"charges": "+1/-2", "above_valence_band_eV": 0.2, "below_conduction_band_eV": 0.23}], "formation_energy_with_fermi_level_at_valence_band_top_eV": {"+2": 2.53, "+1": 2.28, "0": 2.49, "-1": 2.75, "-2": 2.89}, "formation_energy_with_fermi_level_in_mid_gap_eV": 2.46, "growth_for_these_energies": {"favours_the_defect": "most", "chemical_potentials_from_elements_at_0_K_eV": {"Ru": -0.92}, "in_equilibrium_with": ["solid RuSbTe from our own calculations", "solid RuTe₂ from the Materials Project"]}, "unpaired_electrons": {"+1": 1, "-2": 0}, "capture_of_a_carrier": {"check_of_the_relaxation_energy": {"method": "r²SCAN+rVV10 in VASP, on its own structures, corrected for each cell's size", "in_the_first_supercell_at_one_k_point_eV": 0.03, "in_95_atoms_with_four_k_points_eV": 0.04}, "charge_before": 1, "captures": "electron", "zero_phonon_line_eV": 0.22, "relaxation_energy_eV": 0.03, "mean_phonon_energy_meV": null, "huang_rhys_factor": null, "classical_barrier_to_nonradiative_capture_eV": null, "emission_peak_if_radiative_eV": 0.2, "emission_width_at_300_K_eV": 0.09}}, "bader_charges": {"method": "Bader's partition of r²SCAN+rVV10's density in our DFT code, on VASP's structures and spins, in units of e. They are usually much smaller than formal charges.", "by_the_cell's_charge": {"+1": {"guest": 0.0, "nearest_neighbours": [{"element": "Sb", "count": 1, "mean_charge": 0.56, "in_the_perfect_crystal": 0.59}, {"element": "Te", "count": 6, "mean_charge": -0.28, "in_the_perfect_crystal": -0.35}]}, "−2": {"guest": -0.38, "nearest_neighbours": [{"element": "Sb", "count": 3, "mean_charge": 0.5, "in_the_perfect_crystal": 0.59}, {"element": "Te", "count": 4, "mean_charge": -0.36, "in_the_perfect_crystal": -0.38}]}}}, "second_code": {"method": "Our DFT code repeated the stable states in r²SCAN+rVV10 as single points on VASP's structures and spins, with its own PAW files and its own energies of the elements. It then searched each for a lower electronic state, with the spin free and the atoms held. The structures, the band edges, any change in a larger supercell and any hydrogen-like estimate are taken from the first calculation, so those aren't checked.", "levels_above_valence_band": {"(+1/−2)": {"VASP_eV": 0.2, "dft_eV": 0.21, "difference_as_percent_of_the_gap": 0.7}}, "formation_energy_from_the_elements_in_mid_gap": {"VASP_eV": 1.55, "dft_eV": 1.54, "difference_as_percent": -0.4}, "search_by_charge": {"+1": "It found no state more than 0.05 eV lower.", "−2": "It found no state more than 0.05 eV lower."}}}, "HSE06": {"method": {"name": "HSE06 supercell at one k-point, with the atoms relaxed from where r²SCAN+rVV10 left them after a search in PBEsol, and also from where the other hybrid did, and from the structures that were supplied afterwards, and corrected for its size, with r²SCAN+rVV10's changes of energy in a larger supercell of 95 atoms at four k-points", "program": "Our DFT code, after the semilocal runs in VASP 6.6.1, with our own scripts for the search, the relaxations and the size correction", "known_error": "As it's run here, against 9 measured levels of interstitials (all in Si or Ge), this method was 0.13 eV off on average, or 12% of the gap (28% at worst), where guessing mid-gap is 26% off. Any that it didn't find in the gap (2) count as at its edge. That missed our pass mark, since it lacked over a fifth of the levels. It gave no value for 1 more. As it's run here, against 33 measured levels of 4d and 5d metals on a site (21 in Si or Ge), this method was 0.12 eV off on average, or 10% of the gap (32% at worst), and mostly too high, where guessing mid-gap is 26% off. Any that it didn't find in the gap (6) count as at its edge. That passed our mark. For impurities of all sorts it missed our pass mark in Ge, since it lacked over a fifth of the levels and it often mistook the change from one guest to another: 30 levels were 24% of the gap off on average, and mostly too high. The tests of the method as it's run here weren't blind: the calculation, and our rules for which values count, were refined after results on those cases had been seen, though nothing was fitted to them."}, "values": {"host_band_gap_eV": 0.47, "stable_charges": [2, 1, -2], "further_charges_may_be_stable": true, "transition_levels": [{"charges": "+2/+1", "above_valence_band_eV": 0.04, "below_conduction_band_eV": 0.43}, {"charges": "+1/-2", "above_valence_band_eV": 0.24, "below_conduction_band_eV": 0.23}]}}, "DD-RSH-CAM": {"method": {"name": "DD-RSH-CAM supercell at one k-point, with the atoms relaxed from where r²SCAN+rVV10 left them after a search in PBEsol, and also from where the other hybrid did, and from the structures that were supplied afterwards, and corrected for its size, with r²SCAN+rVV10's changes of energy in a larger supercell of 95 atoms at four k-points", "program": "Our DFT code, after the semilocal runs in VASP 6.6.1, with our own scripts for the search, the relaxations and the size correction", "known_error": "As it's run here, against 9 measured levels of interstitials (all in Si or Ge), this method was 0.23 eV off on average, or 20% of the gap (54% at worst), and mostly too high, where guessing mid-gap is 26% off. Any that it didn't find in the gap (2) count as at its edge. That missed our pass mark, since it lacked over a fifth of the levels. It gave no value for 1 more. As it's run here, against 31 measured levels of 4d and 5d metals on a site (21 in Si or Ge), this method was 0.17 eV off on average, or 13% of the gap (32% at worst), and mostly too high, where guessing mid-gap is 25% off. Any that it didn't find in the gap (6) count as at its edge. That passed our mark. It gave no value for 2 more. For impurities of all sorts it missed our pass mark in Ge, since it lacked over a fifth of the levels and it often mistook the change from one guest to another: 30 levels were 23% of the gap off on average, and mostly too high. The tests of the method as it's run here weren't blind: the calculation, and our rules for which values count, were refined after results on those cases had been seen, though nothing was fitted to them."}, "values": {"host_band_gap_eV": 0.28, "stable_charges": [1, 0, -2], "further_charges_may_be_stable": true, "transition_levels": [{"charges": "+1/0", "above_valence_band_eV": 0.12, "below_conduction_band_eV": 0.16}, {"charges": "0/-2", "above_valence_band_eV": 0.18, "below_conduction_band_eV": 0.1}]}}}, "agreement": "The functionals r²SCAN+rVV10, HSE06 and DD-RSH-CAM agree that this defect can turn positive (a donor level) or negative (an acceptor level), but not on its charges: in r²SCAN+rVV10 it is stable at a charge of +1 and −2; in HSE06 at +2, +1 and −2; in DD-RSH-CAM at +1, 0 and −2. A level counts here however deep it is, and needn't dope the crystal. Further charges may be stable in each. The one level that can be compared is (+1/−2): r²SCAN+rVV10 and HSE06 put it 47% and 51% of the way up their gaps, and differ by 4% of the gap. These results aren't independent: they share the structures that were supplied, the hybrids otherwise start from r²SCAN+rVV10's structures and spins, or from each other's, and try no other charge, and r²SCAN+rVV10 takes HSE06's band edges. At a charge of 0 their spins differ, with a net moment of 0 μB in r²SCAN+rVV10, 0 μB in HSE06 and 2 μB in DD-RSH-CAM.", "formation_energy_from_the_elements_in_mid_gap": {"about": "The guest comes from its element at 0 K, and any atom that it replaces returns to its own, so no compound limits their chemical potentials. The Fermi level is in the middle of HSE06's gap, and each method has its own lowest charge there. The elements have r²SCAN's structures and magnetic orders in each method, but for weak moments and moves worth under 0.05 eV, and any change that r²SCAN found in a larger supercell is added in each. Unless it's noted otherwise, the r²SCAN and rev-vdW-DF2 values are VASP's, shifted by our DFT code's difference from it on single points in r²SCAN. The HSE06 value comes from the same code and supercells as its levels, with no dispersion forces. The rev-vdW-DF2 value comes from single points in VASP on r²SCAN's structures and spins, at each charge within 0.5 eV of the lowest in r²SCAN. HSE06's and rev-vdW-DF2's formation energies haven't been checked against measurements. The charge in mid-gap is −2 in r²SCAN+rVV10, +1 in HSE06, −2 in rev-vdW-DF2. HSE06's value rests on elemental Ru, and a hybrid is poorly suited to a metal with partly filled d bands.", "r²SCAN+rVV10": {"program": "VASP, shifted towards our DFT code", "charge": -2, "energy_eV": 1.54}, "HSE06": {"program": "our DFT code", "charge": 1, "energy_eV": 1.16, "by_charge_with_fermi_level_at_valence_band_top_eV": {"+2": 0.88, "+1": 0.93, "−2": 1.65}}, "rev-vdW-DF2": {"program": "VASP, shifted towards our DFT code", "charge": -2, "energy_eV": 1.5}, "agreement": {"on_the_sign": "they agree", "spread_eV": 0.38, "spread_as_percent_of_the_mean_size": 27}}, "explaining_quantities": {"about": "These are for the first supercell, and the charges that came out stable, except those whose energy is only an estimate. Each functional relaxes from the last one's structure, and stops once it's predicted to gain under 8 meV more (16 in r²SCAN, after its first step), so distances may be a few hundredths of an Å off its own minimum, or still the last one's. One k-point can split bonds that should be equal, by as much as 6% for a soft centre in a narrow gap, and so a splitting of that size doesn't show a real distortion. A guest's move off its site may be false too. Orbitals are Kohn–Sham ones at the supercell's one k-point, which misses the band edges, and count from that functional's own valence-band top with no correction for the cell's charge, so they aren't transition levels. The nearest atoms needn't all be bonded.", "host_band_edges_on_r²SCAN+rVV10's_structure_with_the_mean_potentials_aligned": {"r²SCAN+rVV10": {"valence_band_top_eV": 0.0, "conduction_band_bottom_eV": 0.26}, "HSE06": {"valence_band_top_eV": -0.16, "conduction_band_bottom_eV": 0.27}}, "host_static_permittivity_in_r²SCAN_principal_values": [32.1, 232.4, 232.4], "r²SCAN+rVV10": {"moments_and_shares": "within VASP's atomic spheres", "by_charge": {"+1": {"nearest_atoms_Å": {"Te": [2.76, 2.77, 2.77, 2.77, 2.77, 2.84], "Sb": [2.81]}, "largest_move_of_a_host_atom_Å": 0.23, "the_cell's_moment_μB": 1, "moment_on_the_guest_μB": 0.44, "highest_filled_orbital": {"eV": -0.2, "percent_on_the_guest": 22}, "lowest_empty_orbital": {"eV": 0.04, "percent_on_the_guest": 33}}, "-2": {"nearest_atoms_Å": {"Sb": [2.56, 2.57, 2.63], "Te": [2.59, 2.8, 2.89, 2.95]}, "largest_move_of_a_host_atom_Å": 0.38, "the_cell's_moment_μB": 0, "highest_filled_orbital": {"eV": -0.11, "percent_on_the_guest": 24}, "lowest_empty_orbital": {"eV": 0.41, "percent_on_the_guest": 3}}}}, "HSE06": {"moments_and_shares": "Hirshfeld's and Voronoi's, in our DFT code", "by_charge": {"+2": {"nearest_atoms_Å": {"Te": [2.69, 2.69, 2.7, 2.71, 2.71, 2.71]}, "largest_move_of_a_host_atom_Å": 3.12, "the_cell's_moment_μB": 0, "highest_filled_orbital": {"eV": -0.24, "percent_on_the_guest": 10}, "lowest_empty_orbital": {"eV": 0.73, "percent_on_the_guest": 2}}, "+1": {"nearest_atoms_Å": {"Te": [2.74, 2.75, 2.76, 2.77, 2.77, 2.84], "Sb": [2.77]}, "largest_move_of_a_host_atom_Å": 0.29, "the_cell's_moment_μB": 1, "moment_on_the_guest_μB": 0.49, "highest_filled_orbital": {"eV": -0.16, "percent_on_the_guest": 11}, "lowest_empty_orbital": {"eV": 0.41, "percent_on_the_guest": 18}}, "-2": {"nearest_atoms_Å": {"Sb": [2.54, 2.55, 2.61], "Te": [2.58, 2.78, 2.87, 2.92]}, "largest_move_of_a_host_atom_Å": 0.38, "the_cell's_moment_μB": 0, "highest_filled_orbital": {"eV": -0.08, "percent_on_the_guest": 13}, "lowest_empty_orbital": {"eV": 0.68, "percent_on_the_guest": 2}}}}, "DD-RSH-CAM": {"moments_and_shares": "Hirshfeld's and Voronoi's, in our DFT code", "by_charge": {"+1": {"nearest_atoms_Å": {"Te": [2.75, 2.75, 2.76, 2.77, 2.77, 2.84], "Sb": [2.79]}, "largest_move_of_a_host_atom_Å": 0.25, "the_cell's_moment_μB": 1, "moment_on_the_guest_μB": 0.63, "highest_filled_orbital": {"eV": -0.25, "percent_on_the_guest": 6}, "lowest_empty_orbital": {"eV": 0.27, "percent_on_the_guest": 14}}, "0": {"nearest_atoms_Å": {"Sb": [2.72], "Te": [2.8, 2.81, 2.81, 2.83, 2.87, 2.87]}, "largest_move_of_a_host_atom_Å": 0.3, "the_cell's_moment_μB": 2, "moment_on_the_guest_μB": 1.29, "highest_filled_orbital": {"eV": -0.15, "percent_on_the_guest": 10}, "lowest_empty_orbital": {"eV": 0.42, "percent_on_the_guest": 14}}, "-2": {"nearest_atoms_Å": {"Sb": [2.55, 2.56, 2.61], "Te": [2.57, 2.77, 2.86, 2.92]}, "largest_move_of_a_host_atom_Å": 0.36, "the_cell's_moment_μB": 0, "highest_filled_orbital": {"eV": -0.12, "percent_on_the_guest": 12}, "lowest_empty_orbital": {"eV": 0.5, "percent_on_the_guest": 1}}}}}, "structure": {"host": {"relaxed_in": "r²SCAN+rVV10", "relaxed_by": "our DFT code", "cell": {"a": 4.286, "c": 30.922}, "sites": [["Sb", "6c", 0, 0, 0.3973], ["Te", "3a", 0, 0, 0], ["Te", "6c", 0, 0, 0.2145]], "starting_structure": "a measured one from the Crystallography Open Database"}, "defect_in_r²SCAN+rVV10": {"supercell_vectors_Å": [[10.716, -3.712, 0.0], [-4.286, 2.475, -10.307], [0.0, 14.849, 0.0]], "the_16_nearest_atoms_from_the_guest_by_charge_Å": {"+1": [["Te", 2.02, 1.12, 1.52], ["Te", -2.15, -1.24, -1.23], ["Te", 2.16, -1.22, -1.23], ["Te", 0.05, -2.28, 1.57], ["Te", -0.06, 2.49, -1.2], ["Sb", -0.01, 0.0, -2.81], ["Te", -2.06, 1.17, 1.57], ["Sb", 0.06, -0.02, 3.47], ["Te", 4.26, 2.53, -1.3], ["Te", -0.01, -4.98, -1.34], ["Te", -4.34, 2.51, -1.33], ["Te", -4.28, -2.52, 1.59], ["Sb", 4.29, 0.09, -3.03], ["Sb", 2.16, 3.71, -3.05], ["Te", 0.01, 5.02, 1.59], ["Sb", 2.14, -3.78, -2.99]], "-2": [["Sb", 2.21, -1.23, -0.35], ["Sb", -2.24, -1.21, -0.34], ["Te", -0.03, 0.14, -2.59], ["Sb", 0.0, 2.62, -0.22], ["Te", -0.11, -2.31, 1.57], ["Te", 2.05, 1.36, 1.51], ["Te", -2.13, 1.35, 1.53], ["Te", -0.14, 0.13, 4.37], ["Te", 2.05, -3.62, -2.25], ["Sb", -0.09, -4.76, -0.18], ["Te", 4.25, 0.12, -2.25], ["Te", -2.24, -3.64, -2.21], ["Sb", -0.08, -2.39, -4.24], ["Te", 2.1, 3.78, -2.25], ["Te", -4.37, 0.15, -2.24], ["Te", -2.2, 3.82, -2.21]]}}}, "notes": {"on all the methods": ["Charges from +4 to −2 were calculated, in a supercell of 50 atoms whose images lie 11.3 Å apart. There, at one mean-value k-point, away from Γ, VASP relaxed 103 defect structures with PBEsol, and then, with r²SCAN+rVV10, the best at each charge that the defect held. A relaxation stops, often at its first step in the second functional, once it is predicted to gain under 4 meV more in the first or 8 meV in the second (16 after its first step), and that gain is counted. One that runs out of steps may have up to 50 meV left. The size correction (after Kumagai and Oba) uses a static permittivity of 32 to over 200 by axis. Across a direct gap of only 0.29 eV that permittivity may be too large, and so the correction too small. It may also be unconverged. Of the structures in PBEsol, 60 began from random places, at charges of +2, +1, 0, −1 and −2. Where PBEsol left other forms near the best there, the lowest few were relaxed in r²SCAN+rVV10 too. Last, six in PBEsol began from the best structure of a nearby charge. That stage found no clearly lower state that is counted. Since the first supercell's size can decide between close structures, seven more of them, at charges of +1, 0, −1 and −2, were relaxed in r²SCAN+rVV10 in a larger one too. So were three that came of relaxing a winner's structure at a nearby charge in the first supercell, at charges of +1, 0 and −2. For the charge −1 such a structure lies 0.26 eV (61% of HSE06's gap) below the earlier choice there, and about level with it in the first supercell. It takes that one's place in both cells. Unless it was supplied later, a structure that was replaced didn't go on to the hybrids, in which it could be the lower. After all that, two more structures were supplied, since other runs of ours suggested a lower state or a further stable charge. At +2 and +1 there were two that we had reached by relaxations, at this charge or others, from a starting structure with the guest in a host atom's place and that atom beside it. Each was relaxed in r²SCAN+rVV10 in the first supercell and, if it was sound there, in the larger one, which decides. That lowered r²SCAN+rVV10's own state by 0.15 eV at +2. At +1 it came to no usable end in r²SCAN+rVV10. Each form that we had reached so was also tried in PBEsol at any nearby charge where it seemed promising, and only the best were supplied.", "But for what was supplied, only its likeliest places and some random ones were calculated, so a lower one may have been missed.", "A guest that takes a host atom's site, and leaves that atom between the others, can count as this defect too, but the search often misses such forms. The values aren't compared with those of the two as separate defects, which may cost less.", "Only the nearest neighbours are listed, so longer bonds may be left out.", "Every value leaves out spin–orbit coupling, which in r²SCAN+rVV10 narrows the host's gap by 0.16 eV (59%).", "The host was relaxed with its symmetry kept. On a coarser k-mesh that both codes took, VASP's gap with the supercell's PAW files differs from our DFT code's in HSE06 by −0.080 eV (−18.4%), and in DD-RSH-CAM by −0.078 eV (−27.9%). The conduction-band bottom is set by our DFT code's gap, so depths below it from VASP's cells would change by as much against VASP's own.", "DD-RSH-CAM's share of exact exchange comes from the electronic permittivity in r²SCAN, and wasn't made self-consistent. Fitted to the screening in the random-phase approximation on r²SCAN's bands, its inverse range is 1.18 Å⁻¹.", "Spin–orbit coupling closes the host's gap in r²SCAN, or nearly does, and may invert its bands, so that gap's change may understate how far the edges move.", "The search can still miss a lower structure. In 91 settled defects of a random sample, twelve further random starting structures at each charge that they held lowered the least energy at some Fermi level by over 0.1 eV in 11, in r²SCAN's first supercell. The median of those falls was 0.4 eV (17% of the gap), and the largest 1.9 eV. Counting unstable charges too, 27 of 424 states fell by over 0.1 eV. This record's values include no such further random structures.", "To scale any error here, 0.1 eV is 23% of this crystal's gap in HSE06. The tests and other runs of ours that the methods' notes cite mostly used earlier builds of the programs."], "on r²SCAN+rVV10": ["Aligned by the mean electrostatic potential, HSE06's valence-band top lies 0.16 eV below r²SCAN+rVV10's, and its conduction-band bottom 0.02 eV above r²SCAN+rVV10's, whose gap is 0.26 eV with the supercell's settings. Unless it is said below, a deep level stays put while those edges move, so its depth changes by that edge's shift.", "With r²SCAN+rVV10, VASP also relaxed the states that are stable or nearly so in a larger supercell, of 95 atoms whose images lie 14.9 Å apart, and corrected them likewise. That changed their energies by +0.39 eV at +2, +0.10 eV at +1, +0.17 eV at 0, +0.12 eV at −1 and +0.18 eV at −2. In that cell they and the perfect crystal were last relaxed with four k-points in place of one, which by itself changed their energies by up to 0.25 eV, except that a state with a trapped or a widely spread carrier kept one, and takes that change from a state without it. The results include those changes, while the structures and the relaxation that follows a capture are the first cell's. Any other charge takes the change of the nearest one that was repeated, or of that one's earlier structure where the larger cell chose another. Counting from the valence-band top, and with the structures that the larger cell chose, the first cell alone gave (+2/+1) at 0.04 eV; (+1/0) at 0.15 eV; (0/−2) at 0.19 eV. A still larger cell might move the formation energy by up to as much again, either way.", "The level (+1/−2) takes more than one electron at once, but there the charge 0 lies 0.01 eV higher and −1 lies 0.06 eV higher, so near that a negative U isn't shown.", "At a charge of +1, with one unpaired electron and 57% of the atoms' spin on one Ru, it has 6 Te at 2.76 to 2.84 Å and 1 Sb at 2.81 Å. At a charge of −2, it has 3 Sb at 2.56 to 2.63 Å and 4 Te at 2.59 to 2.95 Å.", "At a charge of +2 it or the atoms near it can rearrange, but the best such structure that was found misses being stable by 0.25 eV where it comes nearest: it has 6 Te at 2.71 Å, and one Sb atom has moved 3.1 Å away from it.", "From its element at 0 K, whatever else that would form, it costs 0.92 eV less.", "At a charge of +1 the defect can capture an electron from the conduction-band bottom, which frees 0.22 eV. The atoms then move, by 3.8 amu^½ Å in mass-weighted distance, and give 0.03 eV to phonons, so the emission peaks at 0.20 eV. They relax too little within the cell for the phonons' energy to be told from noise, but by a classical estimate the band is 0.09 eV wide at half its height at 300 K. The two states' parabolas cross 0.38 eV up, which is the classical barrier to capture without light. Any error in HSE06's gap passes into these energies. This capture is at the level (+1/0), 0.21 eV above the valence-band top and 0.22 eV below the conduction-band bottom. That isn't among the levels above, since the state at a charge of 0 misses being stable by 0.01 eV where it comes nearest. In that state, it has 6 Te at 2.75 to 2.79 Å and 2 Sb at 2.97 to 3.18 Å. This isn't the light of a transition within Ru's own d or f shells, which wasn't calculated. With so little relaxation the barrier can't be told from noise either. In our tests of an earlier version of this method in GaN, emission peaks were 0.15 to 0.9 eV too low, or 4 to 26% of its gap.", "Where Ru has a partly filled d or f shell, its levels are less sure, since r²SCAN misplaces such a shell. That near the conduction-band bottom, and at so high a charge, (+1/−2) may not lie in the gap at all, given the error of the correction for the cell's size. No sure result came of the search for a distortion that traps a hole at a charge of −2, so a lower state at a charge of −1 may have been missed.", "These numbers aren't settled, and are only for information. With the Fermi level at the valence-band top, the formation energy came out at 3.46 eV at a charge of +4.", "The chemical potentials rest on energies at 0 K in r²SCAN+rVV10, by our DFT code, of the elements, the host and any competing phases, each relaxed within its symmetry and searched for lower magnetic states in small cells. Those phases were picked from lists of known and predicted crystals by earlier calculations and learned potentials' estimates, so one may have been missed. Unmeasured cells that seem to be only the host with a little of the guest weren't counted."], "on HSE06": ["Our DFT code then relaxed the perfect cell and twelve of the defect's structures in HSE06, on the same lattice but without dispersion forces. The perfect cell's atoms moved by up to 0.04 Å, which gained 0.04 eV, and the defect's structures were given the same moves beforehand. The valence-band top and the gap of 0.47 eV are HSE06's by our DFT code for the crystal's own cell, whose atoms were relaxed likewise, but on a k-mesh and with its symmetry kept. That widened the gap by 0.04 eV.", "At each structure's end our DFT code searched for a lower electronic state, with the net spin free. The atoms were held in that search, so it can miss a state that is lower only once they have moved. For the states that count it found none more than 0.03 eV lower.", "At a charge of +2 the defect was also relaxed from the structure and spin that it has in DD-RSH-CAM, which gave no clearly lower state that it holds tightly. At a charge of 0 the defect was also relaxed from the structure and spin that it has in DD-RSH-CAM, which gave no clearly lower state that it holds tightly. Last, this hybrid relaxed the defect straight from each supplied structure. At +2 that gave the state that counts, whose gain on relaxing is from there. At +1 that came to no usable end.", "With r²SCAN+rVV10, VASP also relaxed the states that are stable or nearly so in a larger supercell, of 95 atoms whose images lie 14.9 Å apart, and corrected them likewise. That changed their energies by +0.39 eV at +2, +0.10 eV at +1, +0.17 eV at 0, +0.12 eV at −1 and +0.18 eV at −2. In that cell they and the perfect crystal were last relaxed with four k-points in place of one, which by itself changed their energies by up to 0.25 eV, except that a state with a trapped or a widely spread carrier kept one, and takes that change from a state without it. HSE06 wasn't run in that cell, and its energies at those charges are given the same changes. Any other charge takes the change of the nearest one that was repeated, or of that one's earlier structure where the larger cell chose another.", "As the Fermi level rises through the gap, the defect's charge goes from +2 to +1, then −2. (+2/+1) lies 0.04 eV above the valence-band top and 0.43 eV below the conduction-band bottom. (+1/−2) lies 0.24 eV above the valence-band top and 0.23 eV below the conduction-band bottom. It takes more than one electron at once, but there the charge 0 lies 0.05 eV higher and −1 lies 0.01 eV higher, so near that a negative U isn't shown.", "Counting from the valence-band top, the study from r²SCAN+rVV10's energies, in HSE06's gap of 0.43 eV on r²SCAN's structure, has (+1/−2) at 0.20 eV.", "At a charge of +2, it has 6 Te at 2.70 Å, and one Sb atom has moved 3.1 Å away from it. At a charge of +1, with one unpaired electron and 46% of the atoms' spin on one Ru, it has 6 Te at 2.74 to 2.84 Å and 1 Sb at 2.77 Å. At a charge of −2, it has 3 Sb at 2.54 to 2.61 Å and 4 Te at 2.58 to 2.92 Å.", "At a charge of +4 it can rearrange, but the best such structure that was found misses being stable by 0.74 eV where it comes nearest: it has 4 Te at 2.54 to 2.77 Å and 3 Sb at 2.70 Å.", "The defect's own relaxation in HSE06 gained 0.04 eV at +4, 0.03 eV at +2, 0.05 eV at +1, 0.05 eV at 0, 0.07 eV at −1 and 0.03 eV at −2.", "The following capture's numbers are only for information, and aren't settled, since one of its two states isn't counted as stable. At a charge of −1 the defect can capture an electron from the conduction-band bottom, which frees 0.24 eV. The atoms then rearrange, by 25.1 amu^½ Å in mass-weighted distance, and give 0.31 eV to phonons, which is more than that, so it gives off no light. Of that relaxation, 0.06 eV is the correction for the cell's size, mostly for the ions' polarisation beyond it. The motion and its forces are only those within the cell. An atom moves by 1.5 Å or more, even to the nearest copy of the final structure. Any error in HSE06's gap passes into these energies. So this capture's relaxation probably includes a step from one well to another, which one pair of parabolas doesn't describe, and no phonon energy, Huang–Rhys factor, barrier or width is given. This capture is at the level (−1/−2), 0.23 eV above the valence-band top and 0.24 eV below the conduction-band bottom. That isn't among the levels above, since the state at a charge of −1 misses being stable by 0.01 eV where it comes nearest. In that state, with one unpaired electron and 58% of the atoms' spin on one Ru, it has 4 Te at 2.50 to 2.84 Å and 2 Sb at 2.57 Å, and one Te atom has moved 0.9 Å away from it, and two Te have formed a bond of 3.29 Å.", "Where Ru has a partly filled d or f shell, its levels are less sure, since its starting structures and spins come mostly from semilocal functionals, and a hybrid too can misplace such a shell. That near the valence-band top, and at so high a charge, (+2/+1) may not lie in the gap at all, given the error of the correction for the cell's size. That near the conduction-band bottom, and at so high a charge, (+1/−2) may not lie in the gap at all, given the error of the correction for the cell's size. No sure result came of the search for a distortion that traps a hole at a charge of −2, so a lower state at a charge of −1 may have been missed.", "At a charge of +2 it has in effect taken one Sb's site in the first supercell, so the atom without a site is the host's."], "on DD-RSH-CAM": ["Our DFT code then relaxed the perfect cell and eleven of the defect's structures in DD-RSH-CAM, on the same lattice but without dispersion forces. The perfect cell's atoms moved by up to 0.01 Å, which gained 0.00 eV, and the defect's structures were given the same moves beforehand. The valence-band top and the gap of 0.28 eV are DD-RSH-CAM's by our DFT code for the crystal's own cell, whose atoms were relaxed likewise, but on a k-mesh and with its symmetry kept. That hardly changed the gap. DD-RSH-CAM's share of exact exchange falls from 100% at short range to 3% at long range, which is the inverse of the crystal's electronic permittivity, and is half way between at 0.4 Å.", "At each structure's end our DFT code searched for a lower electronic state, with the net spin free. The atoms were held in that search, so it can miss a state that is lower only once they have moved. For the states that count it found none more than 0.03 eV lower.", "At a charge of +2 the defect was also relaxed from the structure and spin that it has in HSE06, which gave no clearly lower state that it holds tightly. Last, this hybrid relaxed the defect straight from each supplied structure. At +2 that gave the state that counts, whose gain on relaxing is from there. At +1 that came to no usable end.", "With r²SCAN+rVV10, VASP also relaxed the states that are stable or nearly so in a larger supercell, of 95 atoms whose images lie 14.9 Å apart, and corrected them likewise. That changed their energies by +0.39 eV at +2, +0.10 eV at +1, +0.17 eV at 0, +0.12 eV at −1 and +0.18 eV at −2. In that cell they and the perfect crystal were last relaxed with four k-points in place of one, which by itself changed their energies by up to 0.25 eV, except that a state with a trapped or a widely spread carrier kept one, and takes that change from a state without it. DD-RSH-CAM wasn't run in that cell, and its energies at those charges are given the same changes. Any other charge takes the change of the nearest one that was repeated, or of that one's earlier structure where the larger cell chose another.", "As the Fermi level rises through the gap, the defect's charge goes from +1 to 0, then −2. (+1/0) lies 0.12 eV above the valence-band top and 0.16 eV below the conduction-band bottom. (0/−2) lies 0.18 eV above the valence-band top and 0.10 eV below the conduction-band bottom. It takes more than one electron at once, but there the charge −1 lies 0.04 eV higher, so near that a negative U isn't shown.", "Counting from the valence-band top, the study from r²SCAN+rVV10's energies, in HSE06's gap of 0.4 eV, has (+1/−2) at 0.20 eV. That puts (+1/−2) 0.23 eV below HSE06's conduction-band bottom.", "At a charge of +1, with one unpaired electron and 54% of the atoms' spin on one Ru, it has 6 Te at 2.75 to 2.84 Å and 1 Sb at 2.79 Å. At a charge of 0, with two unpaired electrons and 61% of the atoms' spin on one Ru, it has 1 Sb at 2.72 Å and 6 Te at 2.80 to 2.87 Å. At a charge of −2, it has 3 Sb at 2.55 to 2.61 Å and 4 Te at 2.57 to 2.92 Å.", "At a charge of +2 it can rearrange, but the best such structure that was found misses being stable by 0.12 eV where it comes nearest: it has 6 Te at 2.69 to 2.72 Å, and one Sb atom has moved 3.1 Å away from it.", "The defect's own relaxation in DD-RSH-CAM gained 0.03 eV at +4, 0.01 eV at +2, 0.01 eV at +1, 0.04 eV at 0, 0.02 eV at −1 and 0.02 eV at −2.", "Where Ru has a partly filled d or f shell, its levels are less sure, since its starting structures and spins come mostly from semilocal functionals, and a hybrid too can misplace such a shell. That near the conduction-band bottom, and at so high a charge, (0/−2) may not lie in the gap at all, given the error of the correction for the cell's size. No sure result came of the search for a distortion that traps a hole at a charge of −2, so a lower state at a charge of −1 may have been missed."]}, "run_times": ["HSE06 single point, with a search for lower states, in our DFT code, 2 runs (50 to 51 atoms): 144 to 589 s each on 8 vCPUs (AMD EPYC, Intel Xeon).", "HSE06 relaxation, with a search for lower states, in our DFT code, 13 runs (50 to 51 atoms): 446 to 3,563 s each on 8 vCPUs (AMD EPYC, Intel Xeon).", "HSE06 band edges of the host in our DFT code, 2 runs (5 atoms): 14 to 17 s each on 16 vCPUs (AMD EPYC, Intel Xeon).", "HSE06 relaxation of the host's own cell in our DFT code (5 atoms): 22 s on 8 vCPUs (Intel Xeon).", "DD-RSH-CAM single point, with a search for lower states, in our DFT code (50 atoms): 626 s on 8 vCPUs (Intel Xeon).", "DD-RSH-CAM relaxation, with a search for lower states, in our DFT code, 10 runs (50 to 51 atoms): 472 to 3,458 s each on 8 vCPUs (Intel Xeon).", "DD-RSH-CAM band edges of the host in our DFT code, 2 runs (5 atoms): 16 to 19 s each on 16 vCPUs (AMD EPYC, Intel Xeon).", "DD-RSH-CAM relaxation of the host's own cell in our DFT code (5 atoms): 43 s on 8 vCPUs (Intel Xeon).", "HSE06 relaxation, with a search for lower states, in our DFT code, 2 runs (51 atoms): 18 to 22 s each on one H100.", "DD-RSH-CAM relaxation, with a search for lower states, in our DFT code, 2 runs (51 atoms): 24 to 31 s each on one H100.", "HSE06 single point of a reference in our DFT code (2 atoms): 35 s on 8 vCPUs (AMD EPYC).", "r²SCAN+rVV10 single point, with a search for lower states, in our DFT code, 3 runs (50 to 51 atoms): 116 to 321 s each on 8 vCPUs (Intel Xeon).", "r²SCAN+rVV10 single point of a reference in our DFT code (2 atoms): 4 s on 8 vCPUs (AMD EPYC)."]}